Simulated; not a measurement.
{"formula": "Sr2Ir3ZnGa4", "space_group": "P-4m2", "property": "optical response and colour of a metal", "method": {"name": "r²SCAN", "program": "dft", "known_error": "In our tests on 21 metals, its reflectance near 633 nm missed the measured one by 4 percentage points in the median, but by 19 to 28 in copper, TiN and AuAl₂, and in an earlier test by 38 in VN."}, "notes": ["The spectrum is that of independent particles, without local fields or spin–orbit coupling. The free electrons' damping isn't calculated, but taken as 0.1 eV. The transitions between bands are smeared by 0.1 eV, and their lifetimes, which would smooth peaks and dips, are left out.", "A reflectance is a flat surface's at normal incidence, and the colour is that of its mirror reflection in daylight. They and ε are means over polarisations. The film is free-standing and has that mean ε, and the sunlight is AM1.5G. The sphere is far smaller than the wavelength, and a value for a range is a mean over photon energy.", "The lowest plasmon is taken as the first energy at which ε₁ rises through zero with an ε₂ under 2, or under 5 if that zero is sharp. The strongest peak of energy loss can lie far higher. Over 8 eV ε₁ often grazes zero, so the plasmon can be many eV wide, and another zero could have counted. Its energy hasn't been tested against measurement."], "values": {"unscreened_plasma_energy_of_free_electrons_eV": 4.16, "least_unscreened_plasma_energy_over_polarisations_eV": 3.22, "polarisation_of_plasmon_and_onset": "across c", "lowest_plasmon_eV": 13.6, "interband_onset_eV": null, "reflectance_percent": {"450 nm": 56, "550 nm": 56, "633 nm": 58, "650 nm": 59}, "permittivity_at_633_nm": {"ε1": -5.5, "ε2": 17}, "interband_ε2": {"0.5 eV": 72, "0.75 eV": 68, "1 eV": 39, "1.25 eV": 25, "1.5 eV": 23, "2 eV": 16, "3 eV": 10, "5 eV": 5.0}, "plasmonic_quality_−ε1/ε2_at_633_nm": 0.33, "colour_CIELAB": {"L*": 80, "a*": 2, "b*": 0, "C*": 2}, "sunlight_absorbed_by_an_opaque_piece_percent": 36, "daylight_through_a_10_nm_film_percent": 27, "width_of_hyperbolic_range_eV": 0.0, "absorption_of_a_small_sphere_in_water_um2_per_um3": {"400 to 700 nm": 19, "700 to 1350 nm": 5.2}, "mean_interband_ε2_from_800_to_2500_nm": 43}, "structure": {"cell": {"a": 4.275, "c": 10.518}, "sites": [["Sr", "2g", 0, 0.5, 0.2524], ["Ir", "1a", 0, 0, 0], ["Ir", "2g", 0, 0.5, 0.6282], ["Zn", "1b", 0.5, 0.5, 0], ["Ga", "1c", 0.5, 0.5, 0.5], ["Ga", "1d", 0, 0, 0.5], ["Ga", "2g", 0, 0.5, 0.8687]], "relaxed_in": "r²SCAN", "starting_structure": "a calculated one from the Alexandria database"}, "ground_state": {"method": "r²SCAN", "program": "dft", "energy_above_hull_meV_per_atom": 67, "magnetic_order": "none"}, "notes_on_the_results": {"notes": ["The free electrons' plasma energy is 4.16 eV (4.6 across c and 3.2 along c). The plasmon is given for light polarised across c, where the crystal conducts best. That polarisation's ε₁ first rises through zero at 5.00 eV, but with an ε₂ of 4.7 that is too damped to count as a plasmon. With such a loss a zero counts only if its width is under a fifth of its energy, and this one's width is more than that energy. The lowest zero that is sharp, or has little loss, is the plasmon at 13.60 eV.", "For light polarised across c, the ε₂ of the transitions between bands is already over 1 at 0.3 eV, the lowest energy that is looked at, so no onset is given. A clear window, in which it stays under 1 just above the plasmon, is looked for only where the plasmon lies under 5 eV.", "The absorption of a small sphere of it in water has no strong, clear peak between 0.5 and 5 eV, but rises to 73 μm² per μm³ by 5 eV. The sphere's plasmon needs ε₁ near −3.5 and a small ε₂.", "From 5.00 eV to 5.77 eV, ε₁ is negative for one polarisation and positive for another, and that is the widest of several such stretches. But to count as hyperbolic it has to be larger in size than ε₂ in both, and no such range is 0.05 eV wide. Within that stretch it comes nearest at 5.64 eV, where ε is 0.24 + 4.5i across c and −0.55 + 3.8i along c."]}, "run_times": {"this_property": ["r²SCAN single point with independent-particle optics (10 atoms, 294 k-points, 147-point k-mesh for the optics, 153 bands, k·p interpolation between the k-points): 1.9 min on 4 vCPUs (AMD EPYC)."]}}